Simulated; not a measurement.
{"property": "capture of carriers at a defect's level", "host": "monoclinic HfO₂", "formula": "HfO2", "space_group": "P2_1/c", "defect": "Ca on a site of Hf next to N on a site of O", "symbol": "Ca_Hf–N_O", "level": "(-2/-3)", "lies_on": "site 1 of O's 2 kinds (4 Hf at a mean 2.20 Å in the crystal)", "method": "Every value is calculated by DFT, and not measured, in our plane-wave PAW DFT code. Each is under its method's name: the screened hybrid HSE06; DD-r²SCAN, which is r²SCAN with a share of 1/ε∞ = 0.22 of unscreened exact exchange; the middle-range hybrid HISS; or plain r²SCAN, whose gap is too narrow. The cell has 144 sites, on r²SCAN's lattice, with one mean-value k-point and smooth cutoffs centred on 510 eV (HSE06 and HISS) and 540 eV (DD-r²SCAN and r²SCAN). Each charge's start came from a search of many sites, shapes and spins in r²SCAN and HSE06, on an earlier build. HSE06 relaxed those starts. To find two states that a downhill path joins, one charge's structure is then given the other charge and relaxed. Each method relaxed both states at those spins, and followed each along the line through the minima, with closed shells kept unpolarised. Lower electronic states were searched for at both minima's structures, and not at the other points. The points take a looser SCF tolerance than the default, which moved a test's energy by under 0.2 meV. Where the carrier leaves its orbital on the defect, the difference of the two curves is extended as a straight line. Levels have Kumagai and Oba's correction (Phys. Rev. B 89, 195205), and count from that method's own band edges. The ions beyond the cell are added, as a second vibration that a point charge displaces, to the relaxation energies, Huang–Rhys factors, light, barriers and cross-sections. Cross-sections follow Alkauskas, Yan and Van de Walle (Phys. Rev. B 90, 075202), on each method's anharmonic curves. All take HSE06's electron–phonon coupling with the bands within 26 meV of the edge, uncorrected for the cell's charge, and a point charge's Sommerfeld factor at HSE06's harmonic mean mass. That analysis is by our own code. There is no spin–orbit coupling, dispersion term, vibrational entropy or narrowing of the gap by vibrations.", "lab_check": {"result": "This kind missed most of the marks that were set before it was compared with measurements. Only its levels passed. The figures are HSE06's, mostly for Si, Ge and GaN, and no gate oxide or silicon nitride was checked.", "levels": "Passed in HSE06 and DD-r²SCAN, and missed in the other two. 55 of 57 were found, and missed by 0.13 eV on average (10% of the gap), and by up to 0.67. DD-r²SCAN's missed by 0.13, HISS's by 0.18 and r²SCAN's by 0.28. Differences within a host missed by 0.14 eV, which is 90% of their mean size, though those over 0.2 eV had the right sign in 93% of pairs. The only three in oxides (Ga₂O₃ and ZnO) were all about 0.4 eV too shallow (34 to 71% of their depth). HSE06's gaps of GaN and AlN are 8% too narrow, and the other hybrids' 5 to 16% too wide. Oxides' gaps may be further off.", "relaxation_energies": "Missed. 20 were too large by 0.17 eV on average (53% of the measured mean), as an offset and not a factor, and the other hybrids' were larger still. In GaN about 0.07 eV of that comes from how the measured ones are defined. Changes within a host were good to 28%, and those over 0.1 eV had the right sign in 96% of pairs. Ten phonon energies were 37% too low, largely as they leave out the ions beyond the cell.", "light": "Missed. All 16 energies were too low, by 0.45 eV on average (17%; DD-r²SCAN's missed by 12% and HISS's by 11%) and by up to 1.3 in ZnO, though changes over 0.2 eV within a host all had the right sign. Ten widths in GaN were within 11% on average, but their order was unreliable.", "cross_sections": "Missed badly. 30 of 44 got a value. The 16 that release under three times their relaxation energy were off by a median factor of 10, and by up to 10⁵. The other 14 were off by a median factor of about 6,000, and by up to 10¹⁰ or more, nearly all too low, as were all 7 at attractive centres.", "barriers": "Missed. The cross-sections' own had a value for only 11, which missed by 0.02 eV on average, or as much as their size. Of the 16 classical barriers on the curves, 8 were under 0.1 eV, and the rest were 0.12 to 2.3 eV. So a high barrier or a small cross-section here doesn't show that the real capture is slow."}, "known_error": "A random sample, of 69 levels of 25 defects, was repeated in HSE06 in a cell about twice as large, at one k-point. In gaps over 2 eV the levels moved by 0.3% of the gap on average, the relaxation energies by 1.5% of their mean and the barriers by 5% of theirs. In narrower gaps those were 1.3%, 7% and 27%, the last mostly in a few cases. Cross-sections typically moved under twofold, but at worst by over 10⁵ (in Ge). By the later, fuller set of those repeats, about one in nine distances between the minima, and one in seven Huang–Rhys factors, moved by 10% or more. Searching 26 crossings in all coordinates changed their barriers by about 20% of their mean, and lowered 5 by over 0.1 eV. In a small cell, VASP's HSE06 repeated 172 sums of the two relaxation energies to 0.3% of their mean in the wider gaps, and to 0.5% in the narrower. In one more it ended in another electronic state, and was 55% higher. A barrier that rests on an extended curve is rough. Searching 61 defects again, with three times the random moves, found a lower state at 7 of their 183 stable charges (4%).", "definitions": "Q is the mass-weighted distance along the straight line from the higher charge's minimum (x = 0) to the lower's (x = 1). A charge's relaxation energy is its energy at the other's structure above its own minimum. Its phonon energy is from the cell's curvature along Q about that minimum, and its Huang–Rhys factor counts the phonons in its relaxation. A barrier on the curves is the least classical energy at which the two states meet, with the carrier at its band's edge. Tunnelling or a crossing off the line can make a real activation energy far lower, and a repulsive centre's field adds to it. Marcus's is (released − λ)²/4λ, for the mean relaxation energy λ, where the two are within twofold. A capture is inverted if it releases more than the final charge's relaxation energy. Light's energies are vertical ones, between the level and that band's edge. They're given where they lie in the gap and both charges keep the carrier on the defect, and don't show that it glows. A width is at half height, for a Gaussian. It takes one vibration along the line for all those in the cell, and so is narrower than they would give wherever soft and stiff ones both take part. A cross-section is for direct capture by many phonons alone, into one final structure, and is the coefficient over √(3kT/m), with the density-of-states mass. It leaves out capture through excited or hydrogen-like states, other vibrations, Auger capture and light, so a real one can be far larger. The carrier is taken to be in its band, though many oxides trap holes by themselves. A host's atom between the sites, with an empty site beside it, has sometimes just swung aside by about 1 Å, with its bonds whole. A small v is a vacancy.", "notes_with_values_in_HSE06_unless_they_name_another_method": ["In this host HSE06 traps a hole with no defect, about 0.11 eV from its band's edge. So a defect binds one only by as much as its level is deeper than that.", "Some of these results are doubtful; see the notes after them."], "band_gap_eV": {"HSE06": 5.72, "DD-r²SCAN": 6.58, "HISS": 6.58, "r²SCAN": 4.59}, "level_above_valence_band_eV": {"HSE06": 2.17, "DD-r²SCAN": 2.7, "HISS": 2.86, "r²SCAN": 1.46}, "distance_between_the_minima_u½Å": {"HSE06": 2.87, "DD-r²SCAN": 2.88, "HISS": 2.89, "r²SCAN": 2.77}, "longest_move_of_an_atom_Å": {"HSE06": 0.12, "DD-r²SCAN": 0.12, "HISS": 0.13, "r²SCAN": 0.12}, "part_of_each_relaxation_energy_from_ions_beyond_the_cell_eV": 0.28, "states": [{"charge": -2, "net_spin_μB": 1, "structure_in_HSE06": "One N lies on a 4-fold site of O, with 3 Hf at 2.10 to 2.20 Å, 1 Ca at 2.40 Å and 3 O at 2.41 to 2.68 Å. One Ca lies on a 7-fold site of Hf, with 6 O at 2.18 to 2.39 Å and 1 N at 2.40 Å. Those two atoms are 2.39 Å apart.", "relaxation_energy_eV": {"HSE06": 1.12, "DD-r²SCAN": 1.17, "HISS": 1.23, "r²SCAN": 0.96}, "phonon_energy_meV": {"HSE06": 29, "DD-r²SCAN": 29, "HISS": 30, "r²SCAN": 28}, "Huang_Rhys_factor": {"HSE06": 32.0, "DD-r²SCAN": 34.0, "HISS": 35.0, "r²SCAN": 28.0}}, {"charge": -3, "net_spin_μB": 0, "structure_in_HSE06": "One N lies on a 4-fold site of O, with 3 Hf at 2.03 to 2.10 Å, 1 Ca at 2.34 Å and 2 O at 2.54 to 2.57 Å. One Ca lies on a 7-fold site of Hf, with 6 O at 2.20 to 2.41 Å and 1 N at 2.34 Å. Those two atoms are 2.34 Å apart.", "relaxation_energy_eV": {"HSE06": 1.2, "DD-r²SCAN": 1.23, "HISS": 1.27, "r²SCAN": 1.12}, "phonon_energy_meV": {"HSE06": 32, "DD-r²SCAN": 32, "HISS": 33, "r²SCAN": 31}, "Huang_Rhys_factor": {"HSE06": 33.0, "DD-r²SCAN": 33.0, "HISS": 34.0, "r²SCAN": 30.0}}], "electron_capture": {"reaction": "Ca_Hf–N_O(-2) + e⁻ → Ca_Hf–N_O(-3)", "centre": "repulsive", "energy_released_eV": {"HSE06": 3.55, "DD-r²SCAN": 3.88, "HISS": 3.72, "r²SCAN": 3.13}, "Marcus's_barrier_eV": {"HSE06": 1.23, "DD-r²SCAN": 1.49, "HISS": 1.22, "r²SCAN": 1.05}, "emitted_light_eV": {"HSE06": 2.34, "DD-r²SCAN": 2.64, "HISS": 2.45, "r²SCAN": 2.01}, "its_width_at_0_K_eV": {"HSE06": 0.53, "DD-r²SCAN": 0.54, "HISS": 0.55, "r²SCAN": 0.52}, "absorbed_light_that_frees_the_carrier_eV": {"HSE06": 4.67, "DD-r²SCAN": 5.05, "HISS": 4.95, "r²SCAN": 4.09}, "direct_multiphonon_cross_section_at_300_K_cm²": {"HSE06": "under 1e-24", "DD-r²SCAN": "under 1e-24", "HISS": "under 1e-24", "r²SCAN": "under 1e-24"}, "in_HSE06": {"coupling_eV_per_u½Å": 0.0036, "coupling_taken_at": "Ca_Hf–N_O(-3)", "Sommerfeld_factor_at_300_K": 0.00016}}, "hole_capture": {"reaction": "Ca_Hf–N_O(-3) + h⁺ → Ca_Hf–N_O(-2)", "centre": "attractive", "energy_released_eV": {"HSE06": 2.17, "DD-r²SCAN": 2.7, "HISS": 2.86, "r²SCAN": 1.46}, "barrier_rests_on_an_extended_curve_in": "HSE06, DD-r²SCAN and r²SCAN", "barrier_on_the_curves_eV": {"r²SCAN": 0.08}, "Marcus's_barrier_eV": {"HSE06": 0.22, "DD-r²SCAN": 0.47, "HISS": 0.52, "r²SCAN": 0.04}, "emitted_light_eV": {"HSE06": 1.05, "DD-r²SCAN": 1.53, "HISS": 1.63, "r²SCAN": 0.49}, "its_width_at_0_K_eV": {"HSE06": 0.5, "DD-r²SCAN": 0.52, "HISS": 0.54}, "absorbed_light_that_frees_the_carrier_eV": {"HSE06": 3.38, "DD-r²SCAN": 3.94, "HISS": 4.13, "r²SCAN": 2.57}, "doubts_on_the_cross_section": "With the coupling at Ca_Hf–N_O(-3) instead, HSE06 gives 1.1e-18 cm². An attractive centre often captures much faster through its hydrogen-like states. A value over 1.4e-14 cm² passes what s-wave scattering allows at 300 K, so it only shows that the capture is very fast.", "direct_multiphonon_cross_section_at_300_K_cm²": {"HSE06": 1.1e-16, "DD-r²SCAN": 2.7e-19, "HISS": 1.5e-19, "r²SCAN": 1.7e-14}, "its_range_among_the_hybrids_in_decades": 2.9, "in_HSE06": {"coupling_eV_per_u½Å": 0.009, "coupling_taken_at": "Ca_Hf–N_O(-2)", "Sommerfeld_factor_at_300_K": 45.0, "coefficient_at_300_K_cm³_per_s": 7.3e-10, "cross_section_cm²": {"150 K": 6e-17, "450 K": 2.5e-16}, "its_activation_energy_near_300_K_eV": 0.04}}, "agreement_between_methods": {"the_level_lies": {"in the gap's lower half": "HSE06, DD-r²SCAN, HISS and r²SCAN"}, "the_lower_barrier_on_the_curves_is": {"the hole's": "HSE06, DD-r²SCAN, HISS and r²SCAN"}, "the_electron's_capture_is": {"inverted": "HSE06, DD-r²SCAN, HISS and r²SCAN"}, "the_hole's_capture_is": {"inverted": "HSE06, DD-r²SCAN, HISS and r²SCAN"}, "range_of_λ_among_the_hybrids_as_percent_of_its_mean": 7}, "atoms_in_HSE06": {"orbital_that_takes_the_carrier": "By Löwdin's projections at x = 0.5 and one k-point, which can make like atoms differ, it has 63% on N1 (mostly p) and 7% on O7 (mostly p), and 1% on the half of the atoms that is furthest from the defect.", "bonds_and_near_distances_that_change_most_Å_from_-2_to_-3": ["Hf2–N1 2.197 → 2.052", "Hf3–N1 2.199 → 2.103", "O12–Hf1 2.141 → 2.233", "Hf3–O10 2.134 → 2.209", "Hf1–N1 2.102 → 2.029", "Hf2–O11 2.074 → 2.145"], "columns": "atom | place at x = 0, in Å from the defect's middle | move to x = 1, in Å | moments at x = 0 and 1, in μB | Bader charges likewise", "nearest_atoms": ["N1 | -0.58 -0.83 0.63 | -0.05 0.05 0.00 | 0.67 0.00 | -1.33 -1.76", "Ca1 | 0.58 0.83 -0.63 | -0.03 -0.01 0.04 | 0.04 0.00 | 1.58 1.57", "Hf1 | 0.15 -2.17 2.08 | -0.06 0.06 -0.09 | 0.03 0.00 | 2.71 2.68", "O1 | 1.76 2.53 -1.34 | 0.00 0.00 0.00 | 0.00 0.00 | -1.35 -1.34", "O2 | 2.46 -0.23 -0.26 | 0.01 0.01 -0.01 | 0.00 0.00 | -1.35 -1.35", "Hf2 | -2.08 0.45 1.59 | 0.05 -0.04 -0.04 | 0.03 0.00 | 2.73 2.69", "Hf3 | -1.66 -1.68 -1.08 | 0.04 0.00 0.10 | 0.04 0.00 | 2.73 2.70", "O3 | -0.17 -0.67 -2.16 | 0.01 -0.01 0.02 | 0.00 0.00 | -1.40 -1.40", "O4 | 1.33 1.53 1.46 | 0.04 0.05 -0.01 | 0.01 0.00 | -1.35 -1.35", "O5 | -1.11 2.04 0.48 | -0.01 0.06 0.01 | 0.02 0.00 | -1.41 -1.41", "O6 | -0.65 2.00 -2.32 | -0.01 0.00 0.01 | 0.00 0.00 | -1.41 -1.41", "O7 | -1.03 -3.19 0.40 | 0.01 -0.12 -0.04 | 0.09 0.00 | -1.37 -1.41", "O8 | -2.87 -0.21 -0.31 | -0.04 -0.01 0.00 | 0.01 0.00 | -1.36 -1.36", "O9 | -0.95 -0.59 3.28 | 0.00 -0.01 0.01 | 0.00 0.00 | -1.41 -1.41", "O10 | -2.48 -1.00 -2.93 | 0.00 0.02 0.04 | 0.00 0.00 | -1.36 -1.36", "O11 | -3.85 1.51 1.33 | 0.00 0.02 -0.02 | 0.00 0.00 | -1.36 -1.37", "O12 | 0.89 -2.80 3.98 | -0.01 0.01 -0.02 | 0.00 0.00 | -1.37 -1.37"]}, "curves_in_HSE06": {"columns": "x | Q in u½Å | the cell's energy in eV above its own minimum, of Ca_Hf–N_O(-2) | of Ca_Hf–N_O(-3). Brackets mark a point that the curve leaves out, as one charge's electrons are changing their state there or before it, and a dash one that wasn't obtained.", "points": ["-1.81 | -5.21 | 2.596 | 6.518", "-1.32 | -3.80 | 1.396 | 4.589", "-0.86 | -2.47 | 0.596 | 3.025", "-0.41 | -1.18 | 0.138 | 1.788", "0.00 | 0.00 | 0.000 | 0.920", "0.25 | 0.72 | 0.052 | 0.526", "0.50 | 1.44 | 0.207 | 0.238", "0.75 | 2.16 | 0.469 | 0.060", "1.00 | 2.87 | 0.834 | 0.000", "1.38 | 3.97 | 1.578 | 0.147", "1.77 | 5.08 | (2.242) | 0.611", "2.15 | 6.18 | – | 1.412", "2.54 | 7.30 | – | 2.614"]}, "host_crystal": {"primitive_cell_Å": ["5.1136 0.0000 -0.0068", "0.0000 5.1816 0.0000", "-0.8647 0.0000 5.2237"], "supercell_matrix": [[-1, 2, -1], [1, 2, 1], [2, -1, -1]], "nearest_image_Å": 12.4, "means_over_directions_in_r²SCAN": {"optical_permittivity": 4.55, "static_permittivity": 17.6, "mean_longitudinal_optical_phonon_meV": 83}, "masses_of_one_band_and_valley_in_HSE06": {"electron": {"density_of_states": 1.6, "harmonic_mean": 1.3}, "hole": {"density_of_states": 3.1, "harmonic_mean": 2.7}}}, "notes_on_the_results": {"notes_with_values_in_HSE06_unless_they_name_another_method": ["This Ca_Hf–N_O(-2) lies 0.35 eV above the lowest that was found at that charge, and so is metastable. The level between the two charges' lowest states is at 2.52 eV from the valence band's edge.", "In the search for starts this pair at -3 lay above its separated parts at every Fermi level, so there it isn't bound, and would last only while they can't move."]}, "run_times": ["HSE06 relaxation and search for lower electronic states in our DFT code, 4 runs (144 atoms): 30 to 52 s each on one H100.", "HSE06 in our DFT code: both charges' relaxations, the points of both curves, and the searches for lower electronic states (144 atoms): 299 s on one H100.", "HSE06 relaxation of the perfect supercell, and band edges in the primitive cell, in our DFT code (144 atoms): 19 s on one H200.", "HSE06 electron–phonon couplings with the band edges in our DFT code (144 atoms): 213 s on one H100.", "DD-r²SCAN in our DFT code: both charges' relaxations, the points of both curves, and the searches for lower electronic states (144 atoms): 333 s on one H100.", "DD-r²SCAN relaxation of the perfect supercell, and band edges in the primitive cell, in our DFT code (144 atoms): 17 s on one H200.", "HISS in our DFT code: both charges' relaxations, the points of both curves, and the searches for lower electronic states (144 atoms): 394 s on one H100.", "HISS relaxation of the perfect supercell, and band edges in the primitive cell, in our DFT code (144 atoms): 49 s on one H200.", "r²SCAN in our DFT code: both charges' relaxations, the points of both curves, and the searches for lower electronic states (144 atoms): 1,100 s on 32 vCPUs (AMD EPYC 9755).", "r²SCAN relaxation of the perfect supercell, and band edges in the primitive cell, in our DFT code (144 atoms): 20 s on 32 vCPUs (AMD EPYC)."]}